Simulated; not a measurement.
{"formula": "In2Ru2O7", "space_group": "Fd-3m", "property": "dielectric response", "method": {"name": "PBEsol+U (U = 3.5 eV on Ru) perturbation theory, at 0 K, in its magnetic order and averaged over that order's domains", "program": "dft", "known_error": "In our tests of PBEsol on magnetic insulators, nearly all with a U, the electronic permittivity was typically 17% above the measured one (17 crystals, whose mean errors ran from 5 to 40%), and the static one typically 15% off, mostly too high, and at worst by about 43% (19, many measured at room temperature), but no tested crystal had a moment on a 4d or 5d metal."}, "notes": ["The indices and the reflectance, at normal incidence, hold well below the gap and above the vibrations, and the polarisability is by Clausius and Mossotti's relation.", "Tensors have x along a and y in the plane of a and b, and a Born tensor is that of the atom at its site's listed position, with a row for each direction of the field. An element's sites are numbered in the structure's order.", "The listed frequencies are harmonic, at Γ and transverse, with each degenerate set given once. Stability away from Γ wasn't calculated.", "The remaining notes are on the crystal's structure and ground state.", "r²SCAN can choose the wrong magnetic order, or give one to a crystal that really has none."], "caution": "Some of these results are doubtful; see the notes after them.", "structure": {"origin_choice": 2, "cell": {"a": 9.99}, "sites": [["In", "16c", 0, 0, 0], ["Ru", "16d", 0.5, 0.5, 0.5], ["O", "8a", 0.125, 0.125, 0.125], ["O", "48f", 0.412, 0.125, 0.125]], "relaxed_in": "r²SCAN", "starting_structure": "a calculated one from the Alexandria database"}, "values": {"static_permittivity": 22.4, "electronic_permittivity": 8.3, "ionic_permittivity": 14.1, "refractive_index": 2.88, "principal_refractive_indices": [2.88, 2.88, 2.88], "birefringence": 0.0, "reflectance_below_the_gap": 0.235, "electronic_polarisability_Å3_per_formula_unit": 21.0, "static_permittivity_tensor": [[22.4, 0, 0], [0, 22.4, 0], [0, 0, 22.4]], "electronic_permittivity_tensor": [[8.3, 0, 0], [0, 8.3, 0], [0, 0, 8.3]], "born_charges_e": [{"site": "In", "mean": 3.66, "tensor": [[3.66, -0.13, -0.13], [-0.13, 3.66, -0.13], [-0.13, -0.13, 3.66]]}, {"site": "Ru", "mean": 4.7, "tensor": [[4.7, -0.68, -0.68], [-0.68, 4.7, -0.68], [-0.68, -0.68, 4.7]]}, {"site": "O1", "mean": -2.28}, {"site": "O2", "mean": -2.41, "tensor": [[-1.62, 0, 0], [0, -2.8, -1.34], [0, -1.34, -2.8]]}], "infrared_active_frequencies_cm-1": [119, 141, 227, 290, 419, 509, 615], "permittivity_that_each_adds": [7.95, 0.26, 0.73, 0.09, 2.63, 0.49, 1.94], "other_optical_frequencies_cm-1": [79, 99, 158, 196, 227, 243, 291, 308, 330, 331, 335, 430, 465, 491, 504, 613, 683, 750], "highest_polar_longitudinal_frequency_cm-1": 707}, "ground_state": {"method": "r²SCAN", "program": "dft", "energy_above_hull_meV_per_atom": 49, "magnetic_order": "antiferromagnetic", "kind_of_order_is_decided_in_this_method": false}, "notes_on_the_results": {"notes": ["In r²SCAN the gap is under 0.3 eV, so the crystal was relaxed again in PBEsol+U, with a U of 3.5 eV on Ru. These results are for that crystal, and the structure that is given is the one from which it began. The new cell is 0.4% smaller, and its gap on the k-mesh is 1.35 eV.", "The k-mesh may be coarse for the vibrations. It wasn't refined further, since a small error in their forces would change the static permittivity by under 4%.", "Of the 14.1 that the ions add to the mean permittivity, 7.95 comes from the vibration at 119 cm⁻¹ (kinetic energy 54% In, 34% Ru and 12% O), 2.63 from that at 419 cm⁻¹ (75% O and 17% Ru) and 1.94 from that at 615 cm⁻¹ (90% O). The polar vibrations' mean frequency, weighted by what each adds and taken over inverse squares, is 151 cm⁻¹.", "The lowest optical vibration's kinetic energy is 100% In, and the highest one's 100% O.", "With so narrow a gap the electronic permittivity can be far off.", "The structure's symmetry forbids piezoelectricity.", "The remaining notes are on the crystal's structure and ground state.", "The magnetic order is undecided, since the states that were compared may fill their orbitals differently.", "In its magnetic order, a distortion shifts atoms by up to 0.02 Å, which is averaged out in the structure that is given.", "Without a U, the gap in r²SCAN of a compound with moments on an open d shell can be several times too narrow.", "The ground state leaves out spin–orbit coupling, which is strong on Ru, and can change or remove the moments, and with them the order and any gap."]}, "run_times": {"this_property": ["PBEsol+U single point, 4 runs (22 atoms, spin-polarised): from 11 s (3×3×3 k-mesh, light settings) to 25 s (75 k-points) on 4 vCPUs (AMD EPYC), summing to 67 s.", "PBEsol+U single point (22 atoms, 200 k-points, spin-polarised): 16 s on 16 vCPUs (AMD EPYC).", "PBEsol+U search for the lowest filling of the orbitals, 2 runs (22 atoms, 2×2×2 k-mesh, spin-polarised, light settings): 7 to 69 s each on 4 vCPUs (AMD EPYC).", "PBEsol+U relaxation (22 atoms, 75 k-points, spin-polarised, 5 steps): 17 s on 16 vCPUs (AMD EPYC).", "PBEsol+U single point with band energies, 2 runs (22 atoms, 200 k-points, spin-polarised): 16 s (bands at 19 k-points) and 19 s (bands at 51 k-points) on 16 vCPUs (AMD EPYC).", "PBEsol+U DFPT Γ-point phonons, permittivity and Born charges with their ground state (22 atoms, 75 k-points, 144-point k-mesh for the field's response in a reduced basis, spin-polarised): 24 min on 16 vCPUs (AMD EPYC).", "Together these used 6.7 vCPU-hours."]}}